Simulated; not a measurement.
{"formula": "PdGaAl4", "space_group": "I4_1/amd", "property": "optical response and colour of a metal", "method": {"name": "r²SCAN", "program": "dft", "known_error": "In our tests on 21 metals, its reflectance near 633 nm missed the measured one by 4 percentage points in the median, but by 19 to 28 in copper, TiN and AuAl₂, and in an earlier test by 38 in VN."}, "notes": ["The spectrum is that of independent particles, without local fields or spin–orbit coupling. The free electrons' damping isn't calculated, but taken as 0.1 eV. The transitions between bands are smeared by 0.1 eV, and their lifetimes, which would smooth peaks and dips, are left out.", "A reflectance is a flat surface's at normal incidence, and the colour is that of its mirror reflection in daylight. They and ε are means over polarisations. The film is free-standing and has that mean ε, and the sunlight is AM1.5G. The sphere is far smaller than the wavelength, and a value for a range is a mean over photon energy.", "The lowest plasmon is taken as the first energy at which ε₁ rises through zero with an ε₂ under 2, or under 5 if that zero is sharp. The strongest peak of energy loss can lie far higher. Over 8 eV ε₁ often grazes zero, so the plasmon can be many eV wide, and another zero could have counted. Its energy hasn't been tested against measurement."], "structure": {"origin_choice": 2, "cell": {"a": 5.943, "c": 11.927}, "sites": [["Pd", "4a", 0, 0.75, 0.125], ["Ga", "4b", 0, 0.25, 0.375], ["Al", "16f", 0.2386, 0, 0]], "relaxed_in": "r²SCAN", "starting_structure": "a calculated one from the Alexandria database"}, "values": {"unscreened_plasma_energy_of_free_electrons_eV": 5.56, "least_unscreened_plasma_energy_over_polarisations_eV": 5.41, "polarisation_of_plasmon_and_onset": "none, as they are those of the mean ε", "lowest_plasmon_eV": 15.58, "interband_onset_eV": null, "reflectance_percent": {"450 nm": 66, "550 nm": 54, "633 nm": 48, "650 nm": 47}, "permittivity_at_633_nm": {"ε1": 15, "ε2": 19}, "interband_ε2": {"0.5 eV": 42, "0.75 eV": 26, "1 eV": 14, "1.25 eV": 12, "1.5 eV": 12, "2 eV": 19, "3 eV": 27, "5 eV": 5.6}, "colour_CIELAB": {"L*": 79, "a*": -2, "b*": -10, "C*": 10}, "sunlight_absorbed_by_an_opaque_piece_percent": 41, "daylight_through_a_10_nm_film_percent": 15, "width_of_hyperbolic_range_eV": 0.0, "absorption_of_a_small_sphere_in_water_um2_per_um3": {"400 to 700 nm": 7.4, "700 to 1350 nm": 7.6}, "mean_interband_ε2_from_800_to_2500_nm": 19}, "ground_state": {"method": "r²SCAN", "program": "dft", "energy_above_hull_meV_per_atom": 0, "magnetic_order": "none"}, "notes_on_the_results": {"notes": ["The free electrons' plasma energy is 5.56 eV (5.4 across c and 5.8 along c). The mean ε₁ first rises through zero at 1.39 eV, but with an ε₂ of 13 that is too damped to count as a plasmon. The lowest zero that is sharp, or has little loss, is the plasmon at 15.58 eV.", "Up to 8 eV, the mean ε₂ of the transitions between bands has a local peak of 40 at 2.6 eV. It is already over 1 at 0.3 eV, the lowest energy that is looked at, so no onset is given. A clear window, in which it stays under 1 just above the plasmon, is looked for only where the plasmon lies under 5 eV.", "Between 0.5 and 5 eV, a small sphere of it in water absorbs with its most prominent peak at 1.36 eV, where its cross-section for each volume is 11 μm² per μm³ and ε is −1.5 + 12i for the polarisation that absorbs most. By 5 eV that cross-section has risen further, to 73. The sphere's plasmon needs ε₁ near −3.5 and a small ε₂.", "The remaining notes are on the crystal's structure and ground state.", "The crystal's relaxation began in space group Imma with 12 atoms in the primitive cell, and ended within 0.03 Å of the higher symmetry of space group I4_1/amd."]}, "run_times": {"this_property": ["r²SCAN single point with independent-particle optics (12 atoms, 288 k-points, 144-point k-mesh for the optics, 117 bands, k·p interpolation between the k-points): 55 s on 4 vCPUs (AMD EPYC)."]}}